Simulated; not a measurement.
{"title": "HF breaking the C–Si back bond of (*Si)₃CH, on 4H-SiC(000-1), with one H on each top C atom", "sort": "cleavage of a back bond", "process": "chemical etching, by neutral molecules or atoms in a vacuum, with no ions, light or solvent", "equation": "(*Si)₃CH + HF(g) → (*Si)₂CH₂ + *SiF", "notation": "A star marks an atom that is bound to the rest of the solid, a dot a dangling bond, and (g) one molecule or atom in the gas.", "surface": "4H-SiC(000-1), with one H on each top C atom.", "molecules": ["HF, hydrogen fluoride"], "series": [{"series": "A molecule breaks one of a surface atom's bonds (the proton's relay: none; the surface: 4H-SiC(000-1), with one H on each top C atom; the site: 1; the bond: to *Si (a back bond), with H going to the reacting atom; the atom's end groups: H; the atom's bonds to the solid: 3)", "what_changes": "the etchant", "here": "HF"}, {"series": "A molecule breaks one of a surface atom's bonds (the etchant: HF; the proton's relay: none; the atom's end groups: H; the atom's bonds to the solid: 3; the kind of bond: one to the solid)", "what_changes": "the surface and its site, and where an atom has unlike bonds the one that breaks", "here": "4H-SiC(000-1), with one H on each top C atom; site 1; (*Si)₃CH; bond to *Si (a back bond), with H going to the reacting atom"}], "method": {"slab": "The slab was cut from the bulk crystal, with 4 bilayers and an H-capped back. The lowest bilayer and its H are held. For this record DFT relaxed all but the 36 held atoms of the slab's 120 (Si₄₈C₄₈H₂₄), in a periodic cell of 10.65 by 10.65 Å at 120° (0.98 nm²) that is 27.5 Å high. The cell's sides and the held atoms' places were set beforehand, with our DFT code, another plane-wave PAW code.", "dft": "Plane-wave PAW DFT in VASP 6.6.1, with a cutoff of 500 eV, the Γ point alone, Gaussian smearing of 0.01 eV and a dipole correction. Each gas is one molecule in a box, at the same cutoff. The PAW datasets are VASP's C_GW_new, F_GW_new, H_GW and Si, whose projectors are applied in real space on slabs. Structures were converged on r²SCAN+rVV10's own forces, to 0.03 eV/Å unless a doubt says otherwise, by our optimiser, in which a learned potential only chooses the next point. Each energy is then a single point from a fresh start, with its total moment held at a whole number. Where a closed shell on a slab had orbitals that polarise easily, or a narrow gap, a start with opposed moments was tried too, and a triplet if that won, if the gap was narrow or, in r²SCAN+rVV10, if one atom had filled and empty levels close together. A molecule with a small gap was tried at other total moments. Other methods began from r²SCAN+rVV10's moments, and on a slab kept an open shell's total. The lowest state is given, and that search can miss a lower one. The values in HSE06-D3(BJ), rev-vdW-DF2 and RPBE are such single points on r²SCAN+rVV10's structures, and not those methods' own minima or saddles. RPBE has no dispersion term, so can put a state that dispersion binds, as it does a large adsorbed molecule, far too high. Short launches in RPBE start each run, seed its spins, and print the charges of r²SCAN+rVV10's orbitals, which they then hold still. Their energies and forces, of which VASP can warn, aren't used. HSE06's exact exchange is on VASP's coarser grid (PRECFOCK = Fast), which by an estimate puts about 1% of such cases off by 0.02 to 0.05 eV, or over 10% of a small value.", "search": "Paths were searched with the potential PET-MAD (PET-MAD-S 1.6, learned from r²SCAN without spin), with D3(BJ) added. From 3 choices of reacting atoms it relaxed 80 poses with the bonds half made, tried to climb from 3 of them to saddles, and drove the bonds from 26 other starts, and found 26 paths, repeats included. One of the lowest paths was then tried in DFT. A lower path, or another reaction altogether, may exist. Any barrier between the gas and the path's start wasn't searched for in DFT. Beside those counts, a second search from 23 new starts, with another learned potential, offered DFT no further path. The lowest product was also sought by a second search, from new starts.", "clusters": "A value “on a cluster” is the slab's in HSE06-D3(BJ), plus the named method's less HSE06-D3(BJ)'s on C4H17FSi3, which is cut from each structure around the reacting atoms, with H on its 13 cut bonds. A gas is its own cluster. Those runs are PySCF's, all-electron and scalar-relativistic (X2C), with density fitting and no counterpoise correction. The functionals are in x2c-TZVPPall with added diffuse functions, and the VV10 and rVV10 terms are evaluated on densities that were converged without them. CCSD(T) is on restricted Hartree–Fock orbitals in x2c-TZVPPall, with a frozen core, and without the empty natural orbitals that MP2 and HSE06 hardly fill. MP2 adds those orbitals and the step to x2c-QZVPPall with diffuse functions, without extrapolating. Whatever the cluster leaves out, such as most of a molecule's binding by dispersion, stays the hybrid's. In six steps of deposition, ωB97M-V's values on a cluster lay a mean 0.07 eV (6%) from its values on the whole slab in our DFT code, mostly binding more, and 0.19 eV (25%) for one adsorption.", "zero_point_terms": "They are harmonic, from the vibrations of 12 atoms at and around the reacting bonds, with all the others held. DFT's are from central differences of 0.03 Å, which soften the turning of an X–H, so that a free H₂'s or HF's reads up to about 200i cm⁻¹. "}, "known_errors": ["Where 17 saddles from the same search were set against experiments, mostly for small molecules on silicon and metals, r²SCAN+rVV10's energy from the gas was off by 0.38 eV on average (70% of their mean size), and too low in 16. Against seven measured activation energies of eliminations from silanes, halodisilanes and germanes in the gas, r²SCAN+rVV10 with zero-point terms was off by 0.18 eV on average (8%), and missed our mark on the changes between like reactions (0.28 eV off, or about 100% of their mean size). On those molecules ωB97M-V (7%) and CCSD(T) (5%) met our marks. The highest step of one atom's removal didn't predict the measured activation energies of eight whole etches of Si and SiO₂, and missed our mark. Three of those, all by halogens or their atoms, had a stage for which no path to a stable product was found, and the other five were off by 0.8 eV on average (about 80%). These checks, and any counts of repeated searches, are from calculations in our DFT code, another code. The quickest 26 of 28 steps that were searched afresh in both codes had the same sort of outcome, though in one a search found only a part of the path. Their r²SCAN+rVV10 barriers and other energies differed by a mean 0.018 eV (under 2%), and by at most 0.05 eV but for two reaction energies (0.13 and 0.28 eV), whose searches probably found different products. The other 2 weren't compared.", "In a random 44 steps with a whole barrier, a harder search from another seed moved that by a mean 0.04 eV (3%), and lowered no highest saddle by over 0.05 eV, but in two it found only a barrier 0.3 or 0.5 eV (5 or 48%) higher. Of eight with a partial or stray path, it lowered one by 1.05 eV (75% of those barriers' mean). Of 11 with no barrier, it gave a saddle in one. ", "Energies are electronic ones, extrapolated to no smearing, with no zero-point, thermal or entropy terms and no spin–orbit coupling. They hold for this slab and coverage, and the slab's size wasn't varied for this case."], "reacting_bonds": {"mechanism_searched": "The reacting C atom gains H, and the Si atom from which it parts gains F.", "site_and_mechanism": "directly", "bonds_to_form": ["C85–H122", "Si82–F121"], "bonds_to_break": ["H122–F121", "C85–Si82"]}, "outcome": "No stable product was found. The atoms were dragged into the product's bonding, and fell out of it when they were let go.", "values": [{"quantity": "barrier", "definition": "No saddle was found, in r²SCAN+rVV10. The other methods didn't test that.", "eV": null}, {"quantity": "adsorption energy", "definition": "The energy of the adsorbed complex less that of the reactants apart. It's negative where the gas binds, before it reacts. Only places near the reacting sites were searched.", "eV": {"r²SCAN+rVV10": -0.21, "CCSD(T) on a cluster": -0.15, "HSE06-D3(BJ)": -0.18, "rev-vdW-DF2": -0.16, "RPBE": 0.02, "ωB97M-V on a cluster": -0.17}, "agreement": "The slab's 3 methods with dispersion agree on the sign, and span 0.05 eV, or 24% of r²SCAN+rVV10's value.", "zero_point_term_to_add_eV": {"r²SCAN+rVV10": 0.04}}], "states": {"about": "All of these are r²SCAN+rVV10's, unless a key names another method. An atom's number is its place in the cell, and a bonded neighbour is any atom within about 1.3 times the sum of the covalent radii, which at a saddle can be a mere contact. Energies count from the surface before the step, with any arriving gas far away. Stiff vibrations are the harmonic ones above 1300 cm⁻¹, of the atoms around the reacting bonds alone. A slab's gap and edges are those of the whole thin slab at its k-points, surface states and underside included, so they aren't the material's own. Where a molecule has no bound empty level, its LUMO is a state of its box. The dipole is the whole cell's, and is positive where its positive end is on top. Bader's charges are from VASP's smooth valence density, in basins that critic2 found, and in tests lay up to 0.23 e from those of our DFT code (about 6% of Si's, and 10% of H's). ", "in_order": [{"state": "the surface before the step", "is": "a minimum", "lengths_Å": {"C85–Si82": 1.87}, "stiff_vibrations_per_cm": [2985, 2985, 2987], "bonded_neighbours_Å": {"Si82": "C85 1.87, C94 1.87, C96 1.87, C70 1.89", "C85": "H109 1.10, Si82 1.87, Si73 1.87, Si83 1.87"}, "bader_charges_e": {"Si82": 2.78, "C85": -2.11}, "gap_eV": {"r²SCAN+rVV10": 2.93, "HSE06-D3(BJ)": 3.52}, "band_edges_from_the_vacuum_eV": {"r²SCAN+rVV10": {"highest_filled": -4.09, "lowest_empty": -1.16}, "HSE06-D3(BJ)": {"highest_filled": -4.45, "lowest_empty": -0.93}}, "dipole_e_Å": 1.14}, {"state": "the arriving gas", "is": "a molecule of HF", "lengths_Å": {"H122–F121": 0.92}, "stiff_vibrations_per_cm": [4055], "bonded_neighbours_Å": {"F121": "H122 0.92", "H122": "F121 0.92"}, "bader_charges_e": {"F121": -0.77, "H122": 0.77}, "homo_lumo_gap_eV": {"r²SCAN+rVV10": 9.72, "HSE06-D3(BJ)": 10.73}}, {"state": "the adsorbed complex", "is": "a minimum off the path, the lowest that was found with the gas whole, which may lie at another site", "energy_eV": -0.21, "lengths_Å": {"H122–F121": 0.93, "H122–H109": 1.99, "H122–H120": 2.02}, "stiff_vibrations_per_cm": [2985, 2987, 2990, 3892], "bonded_neighbours_Å": {"H109": "C85 1.10", "H120": "C96 1.10", "F121": "H122 0.93", "H122": "F121 0.93"}, "bader_charges_e": {"H109": 0.01, "H120": 0.02, "F121": -0.81, "H122": 0.78, "sum over the atoms from the gas": -0.03}, "gap_eV": {"r²SCAN+rVV10": 2.93, "HSE06-D3(BJ)": 3.52}, "dipole_e_Å": 0.79}, {"state": "the path's start", "is": "a minimum", "energy_eV": -0.16, "lengths_Å": {"C85–H122": 2.58, "Si82–F121": 3.62, "H122–F121": 0.93, "C85–Si82": 1.88}}, {"state": "the path's end", "is": "no minimum, but the point to which the atoms were dragged", "energy_eV": 2.06, "lengths_Å": {"C85–H122": 1.1, "Si82–F121": 1.85, "H122–F121": 1.63, "C85–Si82": 2.48}, "other_bonds_since_the_reactants": "Si82–H122 formed"}]}, "structures": {"about": "Positions in Å of the reacting groups and the atoms that hold them, with the vacuum along +z. The minima and saddles are r²SCAN+rVV10's. The slab is periodic in its plane, so two bonded atoms may be printed a cell apart.", "the path's start": "C70 7.10 3.08 13.16; Si73 9.77 4.61 15.04; Si82 7.10 3.07 15.04; Si83 7.10 6.15 15.04; C85 7.99 4.61 15.64; C94 5.32 3.07 15.64; C96 7.99 1.53 15.64; H109 8.05 4.69 16.74; F121 7.03 3.20 18.66; H122 7.12 3.49 17.79"}, "notes_on_the_results": {"doubts": ["It ends on a hexagonally stacked bilayer, which is one of this polytype's two sorts of terrace."]}, "run_times": ["search for the step's paths with the learned potential PET-MAD and D3(BJ) (122 atoms): 1,445 s on 16 vCPUs (AMD EPYC).", "starts for a second search with the learned potential PET-MAD and D3(BJ) (122 atoms): 218 s on 8 vCPUs (AMD EPYC).", "searches for saddles and their ends with a learned potential, and not DFT (122 atoms): 27 s on one shared H100.", "search for the lowest product with the learned potential PET-MAD and D3(BJ) (122 atoms): 237 s on 16 vCPUs (Intel Xeon).", "first guesses at the step's saddles with the learned potential PET-MAD and D3(BJ) (122 atoms): 177 s on 16 vCPUs (Intel Xeon).", "relaxations with a learned potential, and not DFT (122 atoms): 61 s on one shared H100.", "single points of a molecule or a capped cluster in HSE06-D3(BJ), ωB97M-V, r²SCAN+rVV10, in a triple-zeta basis, in PySCF, 3 runs (2 to 25 atoms): 10 to 159 s each on 8 vCPUs (AMD EPYC).", "CCSD(T) of a molecule or a capped cluster in a triple-zeta basis, with MP2 in a quadruple-zeta one, in PySCF, 2 runs (23 to 25 atoms): 195 to 364 s each on 16 vCPUs (AMD EPYC).", "CCSD(T) of a molecule or a capped cluster in a triple-zeta basis, with MP2 in a quadruple-zeta one, in PySCF (2 atoms): 10 s on 8 vCPUs (AMD EPYC)."]}